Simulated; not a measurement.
{"formula": "ScCoBC", "space_group": "P4/nmm", "property": "magnetic ground state among collinear orders", "method": {"name": "r²SCAN", "program": "dft", "known_error": "On metals of V to Ni other than oxides and halides in our tests, it told rightly whether a magnet has a net moment or is an antiferromagnet in 82 of 96, made strong magnets' net moments 14% too large on average, and gave moments to 13 of 22 that have no magnetic order. Its competing phases and elements may have used any of our builds. Put on one zero, their energies agreed within 0.13 meV per atom in nine of ten, but about one magnetic run in fifty ended in another state."}, "notes": ["The moments are spins alone, and a site's is that within a sphere whose radius is about 0.4 of its atom's shortest bond.", "r²SCAN puts the magnetic metals Cr, Fe and Co too low in energy beside many of their compounds, so one that has been made can seem unstable, most of all where that element is among its competing phases.", "Plain r²SCAN's moments in the antiferromagnetic metals that we tested were about right where the measured ones are large, but 1 to 2 μB too high where those are about 2 μB or less. Plain r²SCAN also gives moments, small or large, to many metals that have no magnetic order."], "caution": "Some of these results are doubtful; see the notes after them.", "structure": {"origin_choice": 2, "cell": {"a": 3.333, "c": 7.71}, "sites": [["Sc", "2c", 0.25, 0.25, 0.3503], ["Co", "2a", 0.75, 0.25, 0], ["B", "2c", 0.25, 0.25, 0.8308], ["C", "2c", 0.25, 0.25, 0.6399]], "relaxed_in": "r²SCAN", "starting_structure": "a calculated one from the Alexandria database"}, "values": {"magnetic_order": "antiferromagnetic", "kind_of_order_is_decided_in_this_method": true, "net_moment_μB_per_formula_unit": 0.0, "site_moments_μB": {"Co": [1.34, -1.34], "B": [0.04, -0.04]}, "list_of_orders": [{"order": "the ground state's order (spins opposed in none of the Co–Co pairs at 2.36 Å, none at 3.34 Å and all at 7.65 Å)", "energy_meV_per_magnetic_atom": -14.8}, {"order": "parallel spins", "energy_meV_per_magnetic_atom": 0}, {"order": "spins opposed in 1/4 of the Co–Co pairs at 2.36 Å, half at 3.34 Å and all at 7.65 Å", "energy_meV_per_magnetic_atom": 2.9}, {"order": "spins opposed in half of the Co–Co pairs at 2.36 Å, all at 3.34 Å and all at 7.65 Å (1.0 μB on Co)", "energy_meV_per_magnetic_atom": 18.4}]}, "ground_state": {"method": "r²SCAN", "program": "dft", "energy_above_hull_meV_per_atom": 35}, "notes_on_the_results": {"notes": ["By their coarse meshes of k-points, the list's energies can be several meV off.", "Spins are parallel out to 7.45 Å, and opposed in all of the Co–Co pairs at 7.71 Å and in all at 8.06 Å. The spins form alternating (001) layers, 7.7 Å apart.", "This is the lowest state found from 11 collinear starts. The list's distances and energies, per Co, are from rougher runs with fewer k-points, on the structure relaxed from parallel spins. With the two compared states relaxed and with the full k-points, this state lies 21 meV per Co below parallel spins. The list leaves out further states, from +23 up."]}}